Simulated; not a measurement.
{"formula": "Mg4Sn2Bi", "space_group": "P2_1/m", "property": "optical response and colour of a metal", "method": {"name": "r²SCAN", "program": "dft", "known_error": "In our tests on 21 metals, its reflectance near 633 nm missed the measured one by 4 percentage points in the median, but by 19 to 28 in copper, TiN and AuAl₂, and in an earlier test by 38 in VN."}, "notes": ["The spectrum is that of independent particles, without local fields or spin–orbit coupling. The free electrons' damping isn't calculated, but taken as 0.1 eV. The transitions between bands are smeared by 0.1 eV, and their lifetimes, which would smooth peaks and dips, are left out.", "A reflectance is a flat surface's at normal incidence, and the colour is that of its mirror reflection in daylight. They and ε are means over polarisations. The film is free-standing and has that mean ε, and the sunlight is AM1.5G. The sphere is far smaller than the wavelength, and a value for a range is a mean over photon energy. The dip is the lowest clear local minimum from 390 to 750 nm, and its place is only rough.", "The lowest plasmon is taken as the first energy at which ε₁ rises through zero with an ε₂ under 2, or under 5 if that zero is sharp. The strongest peak of energy loss can lie far higher. Over 8 eV ε₁ often grazes zero, so the plasmon can be many eV wide, and another zero could have counted. Its energy hasn't been tested against measurement.", "The remaining notes are on the crystal's structure and ground state.", "r²SCAN puts grey tin, the reference for Sn, about 0.1 eV per atom too far below white tin, the metal (against the real difference in Mehl et al., arXiv:2010.07168). So a metal's formation energy can be about 0.1 eV too high for each Sn atom, as our fit to measured intermetallics also finds, with a wide scatter. That changes its energy above the hull only where elemental Sn is a competing phase."], "values": {"unscreened_plasma_energy_of_free_electrons_eV": 4.43, "least_unscreened_plasma_energy_over_polarisations_eV": 3.36, "polarisation_of_plasmon_and_onset": "in the direction in which the crystal conducts best", "lowest_plasmon_eV": 13.05, "interband_onset_eV": null, "reflectance_percent": {"450 nm": 65, "550 nm": 65, "633 nm": 66, "650 nm": 66}, "permittivity_at_633_nm": {"ε1": -9.4, "ε2": 25}, "dip_in_reflectance": {"wavelength_nm": 570, "reflectance_percent": 64}, "interband_ε2": {"0.5 eV": 83, "0.75 eV": 64, "1 eV": 50, "1.25 eV": 35, "1.5 eV": 32, "2 eV": 25, "3 eV": 16, "5 eV": 3.7}, "plasmonic_quality_−ε1/ε2_at_633_nm": 0.37, "colour_CIELAB": {"L*": 84, "a*": 0, "b*": 0, "C*": 1}, "sunlight_absorbed_by_an_opaque_piece_percent": 32, "daylight_through_a_10_nm_film_percent": 17, "width_of_hyperbolic_range_eV": 0.0, "absorption_of_a_small_sphere_in_water_um2_per_um3": {"400 to 700 nm": 11, "700 to 1350 nm": 3.7}, "mean_interband_ε2_from_800_to_2500_nm": 50}, "structure": {"cell": {"a": 5.887, "b": 6.264, "c": 9.434, "beta": 94.22}, "sites": [["Mg", "2e", 0.021, 0.25, 0.1832], ["Mg", "2e", 0.812, 0.25, 0.5335], ["Mg", "4f", 0.4409, 0.0002, 0.7251], ["Sn", "2e", 0.283, 0.25, 0.4698], ["Sn", "2e", 0.4974, 0.25, 0.0004], ["Bi", "2e", 0.9596, 0.25, 0.8494]], "relaxed_in": "r²SCAN", "starting_structure": "a calculated one from the Alexandria database"}, "ground_state": {"method": "r²SCAN", "program": "dft", "energy_above_hull_meV_per_atom": 163, "magnetic_order": "none"}, "notes_on_the_results": {"notes": ["The free electrons' plasma energy is 4.43 eV (4.9 along b, 4.9 nearly perpendicular to the bc plane and 3.4 at 7° from c). The plasmon is given for light polarised in the direction in which the crystal conducts best. With the transitions between bands, the lowest plasmon lies at 13.05 eV, where that polarisation's ε₁ rises through zero and ε₂, with the free electrons' part, is 0.19.", "For light polarised in the direction in which the crystal conducts best, the ε₂ of the transitions between bands is already over 1 at 0.3 eV, the lowest energy that is looked at, so no onset is given. A clear window, in which it stays under 1 just above the plasmon, is looked for only where the plasmon lies under 5 eV.", "At 633 nm, by axis, ε is −17 + 26i at 20° from a, −11 + 21i along b and −0.98 + 29i at 16° from c. Depending on the polarisation, the reflectance runs from 60 to 71%, a contrast of 11 points.", "The absorption of a small sphere of it in water has no strong, clear peak between 0.5 and 5 eV, but rises to 90 μm² per μm³ by 5 eV. The sphere's plasmon needs ε₁ near −3.5 and a small ε₂.", "From 1.21 eV to 1.80 eV, ε₁ is negative for one polarisation and positive for another. But to count as hyperbolic it has to be larger in size than ε₂ in both, and no such range is 0.05 eV wide. Within that stretch it comes nearest at 1.40 eV, where ε is −16 + 32i along b and 4.4 + 32i at 13° from c."]}, "run_times": {"this_property": ["r²SCAN single point with independent-particle optics (14 atoms, 180 k-points, 90-point k-mesh for the optics, 181 bands, k·p interpolation between the k-points): 68 s on 16 vCPUs (Intel Xeon)."]}}